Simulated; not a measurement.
{"step": "CH3C(C)CH* → CH3C(C)C* + H*", "face": "Ru(10-15)", "about": "Part of a network of reactions for the thermal atomic layer deposition of Ru on itself. The slab was cut from the crystal at rev-vdW-DF2's lattice (a = 2.711, c = 4.276 Å), and is 7.2 Å thick, with its lowest 50% of atoms held. It has narrow (0001) terraces, between steps of both close-packed sorts. In rev-vdW-DF2's tests of this slab with Cl, CO and an adatom, a finer k-mesh than the energies' moved an energy of adsorption by up to 0.01 eV (0.6%), a wider cell (where the site was the same) by 0.01 eV (0.6%), and more held layers by 0.13 eV (7.0%), where the percentages are of those energies' mean size.", "method": "Plane-wave PAW DFT in our DFT code. rev-vdW-DF2 made the structures and vibrations, from starts that learned potentials proposed, and r²SCAN+rVV10, optB88-vdW and RPBE are single points on those structures. optB88-vdW is close kin to rev-vdW-DF2, so their agreement shows little, and RPBE has no dispersion, so it binds large fragments too weakly. A star marks what is adsorbed. Each fragment is alone in its cell on a clean face, where a film that grows is crowded and rough. Energies are electronic, with no zero-point energy unless they say so. The slab is Ru80, with its lowest 40 atoms held, in a cell of 1.35 nm² by 25 Å, with a dipole correction. Its k-mesh is 2×2 shifted for structures and 3×3 for energies, which are extrapolated from a Gaussian smearing of 0.2 eV. Each energy had a search for lower electronic states. rev-vdW-DF2's also tested for a magnet, and the other methods have spin only where it found one. Wavenumbers are with the slab held still, so by the reduced mass the stretch of a bond to one of its atoms is too low, by up to about half where that atom is much the lighter. Reactants and products are each at their lowest found, and apart, from runs that aren't among those timed here. Atoms count as bonded within 1.22 times the sum of their covalent radii plus 0.1 Å, and hollows of different stacking aren't told apart.", "search": "The learned potential PET-MAD began 18 scans and 40 guesses with the bonds half made, and refined the lowest, which it also tried at 24 other places. Another learned potential climbed from 32 copies of the lowest tops. DFT tried 3 of the lowest paths, and a lower one may exist. Moves between sites and conformers are taken to be faster than the step. One calculator jumped between all these structures, which is the likely cause of any warning on its trajectory's energy.", "known_errors": ["Against 15 barriers of small molecules on Ru, Rh, Ir and NiAl, derived from measurements (three are those of functionals that match molecular beams, one of them RPBE), the mean absolute error was 0.41 eV (46% of the mean size) in rev-vdW-DF2, 0.50 (55%) in r²SCAN+rVV10, 0.35 (39%) in optB88-vdW and 0.16 (18%) in RPBE. On average rev-vdW-DF2 put the 7 from the gas 0.56 eV (77%) too low, the 5 splittings on the surface 0.29 eV (31%) too low and the 3 recombinations 0.28 eV (22%) too high. In rev-vdW-DF2, 29 differences between them of over 0.2 eV (0.87 on average) were 58% off, and 86% had the right sign. So rev-vdW-DF2 missed our pass mark (0.2 eV and 25%, with differences under 50% off and 85% right in sign). RPBE met it. Trends between faces are barely tested. No measured case had a halogen, a precursor or a large ligand, or was on Mo or a silicide.", "A random 162 steps were searched again on PET-MAD alone, about three times as hard and from another seed. In rev-vdW-DF2 its top was over 0.1 eV lower (about 14% of a typical barrier) in 24, and that much higher in 11. Only 10 of the lower ones were converged saddles that lead to the products, and those were at most 0.5 eV lower.", "As a test of the program alone, VASP made r²SCAN+rVV10 single points on the same structures for 1099 steps of smaller fragments without spin. Its barriers differed from our DFT code's by a mean 0.004 eV (0.6% of their mean size), and by at most 0.03."], "outcome": "The top is a saddle that was converged on DFT's forces, with a negative curvature along its mode. DFT relaxations from its two sides gave the structures before and after it. Those could stop at 0.05 eV/Å, so either may be a shelf and no true minimum.", "top_above_the_reactants_eV": {"rev-vdW-DF2": 1.25, "r²SCAN+rVV10": 1.34, "optB88-vdW": 1.34, "RPBE": 1.33, "range": "0.09 eV, 7% of their mean size (0.09 eV without RPBE)"}, "reaction_energy_eV": {"rev-vdW-DF2": 0.31, "r²SCAN+rVV10": 0.25, "optB88-vdW": 0.36, "RPBE": 0.37, "range": "0.12 eV, 37% of their mean size (0.11 eV without RPBE)", "signs": "agree"}, "rates": {"about": "By transition-state theory, at kT/h over the highest in free energy of the top and the two sides, with no tunnelling, diffusion or count of equivalent paths. Where two fragments meet, a constant is per site, and is to be multiplied by both coverages. The adsorbate's atoms vibrate harmonically on a rigid slab, with imaginary modes and those under 50 cm⁻¹ raised to that, which understates the entropy of what is loosely bound.", "°C": [200, 300, 400], "forward": {"rev-vdW-DF2_zero_point_change_to_the_top_eV": -0.16, "rev-vdW-DF2_prefactor_over_the_top_at_300_°C_per_s": "1.3e+13", "log10_rate_constant_per_s": {"rev-vdW-DF2": [1.4, 3.5, 5.0], "r²SCAN+rVV10": [0.4, 2.7, 4.3], "optB88-vdW": [0.5, 2.8, 4.4], "RPBE": [0.6, 2.9, 4.4], "range": [1.0, 0.8, 0.7], "range_without_RPBE": [1.0, 0.8, 0.7]}}, "backward": {"rev-vdW-DF2_zero_point_change_to_the_top_eV": -0.04, "rev-vdW-DF2_prefactor_over_the_top_at_300_°C_per_s": "9.9e+12", "log10_rate_constant_per_s": {"rev-vdW-DF2": [3.3, 5.1, 6.3], "r²SCAN+rVV10": [1.6, 3.7, 5.1], "optB88-vdW": [2.9, 4.7, 6.0], "RPBE": [3.1, 4.9, 6.1], "range": [1.7, 1.4, 1.2], "range_without_RPBE": [1.7, 1.4, 1.2]}}}, "in_rev-vdW-DF2": {"apart": {"CH3C(C)CH*": "C to 3 Ru; C to 2 Ru", "CH3C(C)C*": "C to 2 Ru; C to 3 Ru", "H*": "H to 2 Ru"}, "along_the_path": {"before": {"eV_against_the_top_on_the_structures_mesh": -0.56, "parting_C3–H4_Å": 1.13, "bonded": "C to 3 Ru (×2); C to 1 Ru"}, "top": {"eV_against_the_top_on_the_structures_mesh": 0.0, "parting_C3–H4_Å": 1.67, "bonded": "C to 3 Ru (×2); C to 1 Ru; H to 1 Ru"}, "after": {"eV_against_the_top_on_the_structures_mesh": -0.61, "parting_C3–H4_Å": 2.87, "bonded": "C to 3 Ru (×2); C to 1 Ru; H to 2 Ru"}}, "at_the_top": {"bonds_to_the_slab_Å": {"C1–Ru(s)": [2.0, 2.08, 2.12], "C2–Ru(s)": [2.45], "C3–Ru(s)": [2.0, 2.04, 2.15], "H4–Ru(s)": [1.69]}, "own_bonds_Å": {"C1–C2": 1.47, "C2–C3": 1.42, "C2–C5": 1.5, "C5–H6": 1.1, "C5–H7": 1.1, "C5–H8": 1.1}, "bader_charge_e": -0.92, "bader_charges_e": {"C1": -0.49, "C2": -0.02, "C3": -0.42, "H4": -0.09, "C5": 0.03, "H6": 0.02, "H7": 0.02, "H8": 0.03}, "work_function_eV": {"clean": 4.87, "with_it": 4.74}, "d_band_centre_of_the_bonded_atoms_when_clean_eV": -1.46, "largest_move_of_a_slab_atom_Å": 0.15, "wavenumbers_cm-1": "828i 88 147 180 273 311 355 363 405 492 553 634 894 964 991 1166 1309 1342 1412 1422 1726 2926 2983 3021", "structure_Å": "C1 0.00 0.00 0.50; C2 -1.28 0.19 1.20; C3 -2.35 -0.56 0.66; H4 -3.74 -0.34 1.56; C5 -1.34 1.02 2.45; H6 -0.76 1.95 2.33; H7 -2.38 1.27 2.70; H8 -0.91 0.45 3.29; Ru(s) -0.01 -0.17 -1.58; Ru(s) 1.36 1.38 0.03; Ru(s) 1.58 -1.35 0.06; Ru(s) -2.35 0.95 -0.87; Ru(s) -2.13 -1.81 -0.89; Ru(s) -4.27 -0.62 -0.02"}}, "run_times": ["a search for a fragment's poses with the learned potential PET-MAD (88 atoms): 488 s on 16 vCPUs (Intel Xeon).", "a search for a step's saddles with the learned potential PET-MAD (88 atoms): 1,031 s on 16 vCPUs (Intel Xeon).", "rev-vdW-DF2 search for a saddle and its ends in our DFT code, with the learned potential PET-MAD choosing the steps (88 atoms): 883 s on 16 vCPUs (AMD EPYC).", "rev-vdW-DF2 relaxation of a slab in our DFT code (80 atoms): 45 s on 16 vCPUs (AMD EPYC).", "rev-vdW-DF2 single point on a slab in our DFT code, with a search for lower electronic states, 3 runs (80 to 88 atoms): 31 to 612 s each on 16 vCPUs (AMD EPYC, Intel Xeon).", "r²SCAN+rVV10 single point on a slab in our DFT code, with a search for lower electronic states, 2 runs (80 to 88 atoms): 170 to 266 s each on 16 vCPUs (AMD EPYC).", "optB88-vdW single point on a slab in our DFT code, with a search for lower electronic states, 2 runs (80 to 88 atoms): 45 to 63 s each on 16 vCPUs (AMD EPYC).", "RPBE single point on a slab in our DFT code, with a search for lower electronic states, 2 runs (80 to 88 atoms): 39 to 72 s each on 16 vCPUs (AMD EPYC, Intel Xeon).", "searches for saddles and their ends with a learned potential, and not DFT (88 atoms): 22 s on one shared H100.", "rev-vdW-DF2 force constants of an adsorbate by finite differences in our DFT code, 2 runs (88 atoms): 495 to 678 s each on 16 vCPUs (AMD EPYC, Intel Xeon)."]}